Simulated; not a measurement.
{"formula": "AgNpTiO6", "space_group": "P-31c", "property": "effective masses", "method": {"name": "r²SCAN without spin–orbit coupling or phonons, as the bare bands' conductivity masses, averaged over each edge's carriers at 300 K", "program": "The DFT code and BoltzTraP2 26.3.1"}, "notes": ["A carrier's mass is the harmonic mean over directions.", "The distance to the next band is the least at one k-point, among the states within 0.1 eV of the edge.", "A density-of-states mass gives the effective density of states at 300 K, and can lie under the conductivity mass where a band isn't parabolic.", "In reality an actinide's 5f bands are much changed by spin–orbit coupling and by correlation, which are left out, so the figures for any edge that is made of them are only a rough guide.", "The remaining notes are on the crystal's structure and ground state.", "Where empty 5f levels set the gap, that in r²SCAN can be far narrower than a hybrid functional's, and we haven't tested it against measurement.", "With spin–orbit coupling a gap in r²SCAN is usually too narrow, so it needn't be nearer the real one than the gap without."], "caution": "Some of these results are doubtful; see the notes after them.", "structure": {"cell": {"a": 5.372, "c": 9.618}, "sites": [["Ag", "2b", 0, 0, 0], ["Np", "2c", "1/3", "2/3", 0.25], ["Ti", "2d", "2/3", "1/3", 0.25], ["O", "12i", 0.0073, 0.3761, 0.6415]], "relaxed_in": "r²SCAN", "starting_structure": "a calculated one from the Alexandria database"}, "values": {"electron_mass_mₑ": 19, "electron_masses_by_direction_mₑ": {"in the ab plane": 17, "along c": 26}, "electron_density_of_states_mass_mₑ": 16, "effective_density_of_conduction_states_at_300_K_per_cm3": 1.7e+21, "conduction_bottom_at": "Γ", "distance_to_the_next_conduction_band_eV": 0.0, "hole_mass_mₑ": 2.7, "hole_masses_by_direction_mₑ": {"in the ab plane": 2.0, "along c": 9.9}, "hole_density_of_states_mass_mₑ": 6.4, "effective_density_of_valence_states_at_300_K_per_cm3": 4.1e+20, "valence_top_at": "M", "distance_to_the_next_valence_band_eV": 0.0}, "ground_state": {"method": "r²SCAN", "program": "dft", "energy_above_hull_meV_per_atom": 74, "magnetic_order": "none"}, "notes_on_the_results": {"notes": ["The gap of these bands, 0.53 eV, is well under HSE06's with spin–orbit coupling, 1.57, so their edges may be other states than the real ones, or have other shapes."], "on_the_method": {"known_error": "We have no test on bands as narrow as its electrons', whose masses depend strongly on the functional, and whose real carriers often hop as small polarons."}}, "run_times": {"this_property": ["r²SCAN single point with band energies, 4 runs (18 atoms, 144 k-points): from 9 s (bands at 40 k-points) to 41 s (bands at 320 k-points) on 16 vCPUs (Intel Xeon), summing to 1.7 min.", "BoltzTraP2, band interpolation and Boltzmann transport (18 atoms, 6 bands, 166 irreducible k-points): 7 s on 4 vCPUs (AMD EPYC).", "Together these used 28 vCPU-minutes."]}}